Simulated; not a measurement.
{"material": "amorphous As₃₉Ge₁₈Te₂₈Se₁₅", "nominal_atomic_percent": {"As": 39.0, "Ge": 18.0, "Se": 15.0, "Te": 28.0}, "how_its_cells_were_made": "A learned potential (a NEP) cooled 6 melts of about 100 atoms (starting temperature 1200 K) at 0.7 K/ps, under 0.3 GPa, and another, PET-MAD, annealed them. VASP, in r²SCAN+rVV10 without spin, then relaxed each glass's atoms and volume at 0 K. The melts were cooled under a load, which was chosen to bring six trial glasses near their measured densities. So fast a quench leaves more disorder than a real glass has, and the composition may really crystallise or unmix.", "cell": "Number 5 of 6. One cell's values scatter about the glass's.", "atoms_in_the_cell": {"As": 38, "Ge": 18, "Se": 15, "Te": 28}, "structure": {"method": "A learned potential's quench, last relaxed in r²SCAN+rVV10 by our DFT code.", "cubic_cell_side_angstrom": 14.449, "positions_angstrom": {"As": [[3.26, 1.05, 8.41], [10.0, 12.71, 4.15], [12.55, 5.48, 2.51], [11.99, 0.35, 5.96], [5.25, 9.86, 6.78], [7.52, 11.6, 12.29], [3.8, 7.53, 0.94], [11.83, 12.31, 5.76], [6.86, 9.28, 1.63], [4.17, 3.1, 11.82], [6.47, 10.83, 8.66], [6.9, 2.66, 3.94], [10.01, 8.74, 13.94], [3.7, 11.17, 14.1], [5.22, 9.2, 14.21], [7.49, 12.87, 7.68], [13.82, 7.3, 13.92], [8.48, 9.32, 8.49], [2.73, 10.44, 10.66], [9.98, 0.76, 4.51], [8.39, 9.03, 10.96], [6.43, 6.83, 3.49], [6.13, 3.06, 13.31], [4.81, 1.52, 0.32], [13.14, 7.38, 4.03], [10.56, 0.14, 8.04], [13.15, 11.17, 11.7], [1.86, 3.1, 8.58], [7.76, 1.46, 12.27], [10.75, 8.58, 11.56], [9.52, 4.75, 5.06], [5.48, 5.74, 1.41], [0.19, 5.69, 1.19], [5.46, 10.27, 3.44], [5.15, 4.51, 10.03], [0.67, 12.63, 12.04], [7.14, 9.82, 5.19], [13.37, 2.1, 13.19]], "Ge": [[9.66, 6.99, 6.17], [4.86, 2.4, 2.57], [11.45, 12.96, 11.89], [0.3, 2.49, 6.65], [12.47, 5.49, 12.94], [4.76, 1.23, 10.39], [0.72, 9.56, 9.37], [13.43, 3.56, 3.79], [2.25, 13.94, 2.24], [6.63, 13.82, 12.84], [13.24, 6.19, 6.24], [4.71, 6.59, 11.34], [0.84, 6.6, 7.62], [0.24, 14.04, 3.73], [5.53, 13.65, 6.4], [7.98, 12.12, 5.37], [9.23, 11.12, 13.99], [12.39, 0.8, 11.34]], "Se": [[10.77, 12.91, 14.18], [8.01, 11.38, 1.56], [3.56, 0.78, 3.76], [1.16, 3.67, 4.68], [2.09, 9.73, 12.88], [10.69, 6.17, 11.51], [4.98, 1.51, 6.83], [4.27, 8.24, 3.87], [7.66, 7.26, 7.55], [7.15, 1.48, 9.95], [3.67, 4.47, 2.39], [6.45, 13.58, 4.2], [13.28, 11.01, 9.31], [6.1, 13.99, 0.71], [4.64, 13.58, 11.5]], "Te": [[7.72, 4.54, 10.61], [3.12, 5.98, 13.25], [4.16, 8.42, 9.63], [11.44, 3.53, 14.33], [0.89, 14.33, 6.25], [11.56, 7.29, 7.89], [14.18, 4.07, 11.57], [0.31, 0.25, 10.42], [14.13, 13.48, 14.3], [2.02, 0.64, 14.39], [1.15, 7.41, 2.91], [8.32, 3.29, 1.85], [8.69, 1.39, 6.71], [12.04, 3.79, 6.07], [7.29, 6.87, 12.15], [3.58, 11.9, 6.5], [2.5, 11.3, 1.96], [9.21, 5.95, 2.73], [1.27, 9.08, 6.86], [6.2, 4.87, 5.21], [0.15, 7.11, 10.1], [12.3, 9.05, 0.73], [9.29, 12.36, 10.49], [11.21, 2.2, 9.52], [10.05, 8.57, 4.16], [3.02, 5.19, 7.46], [13.52, 11.73, 3.79], [12.94, 1.24, 2.64]]}}, "density": {"method": "The volume that VASP's r²SCAN+rVV10 gave after the learned potential's quench.", "known_error": "It was about 4% under the measured density in 32 chalcogenide glasses and films.", "g_per_cm3": 4.91}, "thermal_conductivity": {"method": "Calculated by the harmonic theory of Allen and Feldman, in r²SCAN+rVV10 without spin, by our plane-wave PAW DFT code. That relaxed the cell's atoms again at its volume, to 0.003 eV/Å, and found its force constants by perturbation theory, at 300 eV and Γ. They were interpolated to 4×4×4 wavevectors, with the long-ranged forces of the Born charges. A mode's diffusivity sums its couplings to the others by the heat flux, and we gave that sum's delta function a Gaussian's standard deviation of 0.39 meV, which is four spacings of the lower half of the modes. The modes have Bose–Einstein statistics, and the structure is frozen at every temperature. Anharmonicity, the long free paths of sound waves, any electrons' heat and a film's interfaces are left out.", "known_error": "It usually reads low, and it failed its check on changes. For about 35 chalcogenide glasses and films at room temperature, it gave a median of about 0.75 of the measured value, and 0.6 to 1.15 for eight in ten. Most bulk selenides read about 0.7, as did Ge₂Sb₂Te₅, the best-measured film, while one laboratory's films and two Te-rich glasses mostly read high. It followed the changes among bulk Ge–Ga–Se glasses, but among like tellurides it did worse than assuming none. Other temperatures are unchecked, and many such glasses soften or crystallise below 600 K.", "at_300_k_w_per_m_k": 0.137, "along_x_y_and_z_at_300_k_w_per_m_k": [0.145, 0.149, 0.117], "by_temperature_w_per_m_k": {"100 K": 0.125, "150 K": 0.132, "200 K": 0.135, "250 K": 0.136, "300 K": 0.137, "400 K": 0.138, "500 K": 0.138, "600 K": 0.138}}, "dielectric_response": {"method": "Perturbation theory in r²SCAN+rVV10 by our DFT code, on one shifted k-point, with the ions' part from the harmonic modes at Γ. One soft mode can dominate that part in a cell.", "known_error": "These weren't checked against measurements, and defect levels in a quenched cell's gap can inflate them. In 99 chalcogenide cells the electronic constant was a median 6% above that of a method in VASP, and the static one 9%. In this cell, the program warned that the k-points may be too few for this response.", "electronic_dielectric_constant": 12.9, "static_dielectric_constant": 23.3, "mean_born_charges_e": {"As": 0.5, "Ge": 1.97, "Se": -1.65, "Te": -1.06}}, "run_times": ["r²SCAN+rVV10 relaxation, perturbation theory with a field and Allen–Feldman sums in our DFT code (99 atoms): 1,152 s on 16 vCPUs (AMD EPYC)."]}